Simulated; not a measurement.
{"formula": "LaYNi2Ge2", "space_group": "P-3m1", "property": "Bader charges", "method": {"name": "r²SCAN, with Bader's analysis of the density", "program": "our DFT code", "known_error": "In our tests on over 100 crystals, our DFT code's and VASP's mean charges of an element differed by 0.01 e in the median, and by about 0.3 e at most, in perchlorates, where our DFT code's match a calculation with all the electrons."}, "notes": ["A Bader charge is not an oxidation state: in a salt it's usually smaller, and in an alloy it also counts how the atoms share the space.", "Our own script averages the atoms' charges, and gives any maximum of the density on a bond between two like atoms of a non-metal or metalloid to those atoms.", "Electrons between the atoms, as in an electride, count as an atom's unless the density has a maximum there."], "values": {"mean_charges_e": {"La": 1.51, "Y": 1.75, "Ni": -0.66, "Ge": -0.97}, "mean_basin_volumes_Å3": {"La": 22.4, "Y": 15.2, "Ni": 17.8, "Ge": 23.0}}, "structure": {"cell": {"a": 4.106, "c": 8.168}, "sites": [["La", "1a", 0, 0, 0], ["Y", "1b", 0, 0, 0.5], ["Ni", "2d", "1/3", "2/3", 0.2681], ["Ge", "2d", "1/3", "2/3", 0.7355]], "relaxed_in": "r²SCAN", "starting_structure": "a calculated one from the Alexandria database"}, "ground_state": {"method": "r²SCAN", "program": "our DFT code", "energy_above_hull_meV_per_atom": 26, "magnetic_order": "none"}, "run_times": {"this_property": ["Our DFT code, r²SCAN single point with Bader charges (6 atoms, 882 k-points): 19 s on 4 vCPUs (AMD EPYC)."]}}